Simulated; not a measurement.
{"formula": "K3YbV2O8", "space_group": "P-3m1", "property": "a calculation that gave no result", "of": {"calculation": "the spins' linear response", "settings": {"transition": "Curie", "functional": "r2SCAN"}}, "method": {"name": "the spins' linear response, for the crystal as relaxed in r²SCAN", "program": "dft"}, "notes": ["The remaining notes are on the crystal's structure and ground state.", "r²SCAN binds trivalent Yb too weakly, by about 0.6 eV for each Yb atom beyond its usual error, and divalent YbCl₂ by 0.4, in our tests against measurement. It also puts Yb's filled 4f levels too high, which narrows the gap of a compound of divalent Yb or closes it.", "Beside the open 4f shell of trivalent Ce, Eu or Yb, the gap in r²SCAN usually opens at the 4f levels, and was 4 to 8 times too narrow in our tests on five oxides.", "r²SCAN can choose the wrong magnetic order, or give one to a crystal that really has none."], "caution": "The crystal's structure or ground state is in some doubt; see the notes after the results.", "structure": {"cell": {"a": 5.884, "c": 7.486}, "sites": [["K", "1a", 0, 0, 0], ["K", "2d", "1/3", "2/3", 0.3182], ["Yb", "1b", 0, 0, 0.5], ["V", "2d", "1/3", "2/3", 0.7575], ["O", "2d", "1/3", "2/3", 0.9772], ["O", "6i", 0.1741, 0.8259, 0.6755]], "relaxed_in": "r²SCAN", "starting_structure": "a calculated one from the Materials Project"}, "ground_state": {"method": "r²SCAN", "program": "dft", "energy_above_hull_meV_per_atom": 0, "magnetic_order": "ferromagnetic", "kind_of_order_is_decided_in_this_method": false}, "notes_on_the_results": {"notes": ["The calculation in r²SCAN gave no ordering temperature. In this calculation its electrons settled in a metallic state, which is probably not their lowest, so there are no values.", "The remaining notes are on the crystal's structure and ground state.", "The magnetic order is undecided, since the runs disagree on how the lowest states rank.", "The magnetic order is in doubt, since the runs that ranked the orders may have filled the orbitals differently.", "An earlier run with moments ended about 22 meV per atom below the ground state that is given, in a state of the electrons that the final runs didn't find again. So the crystal's energy is probably too high by about that, and the differences between its magnetic orders are in doubt."]}, "run_times": {"this_calculation": ["r²SCAN single point (14 atoms, 100 k-points, spin-polarised, light settings): 27 s on 4 vCPUs (AMD EPYC)."]}}